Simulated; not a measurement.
{"formula": "NbRuSb", "space_group": "F-43m", "property": "point defect", "of": {"defect": "interstitial H"}, "method": {"name": "HSE06 supercell at one k-point, with the atoms held where r²SCAN left them after a search in PBEsol, and corrected for its size", "program": "VASP 6.6.1, with our DFT code for the band gap and the permittivities, and pydefect 0.10.1 for the correction", "known_error": "Hydrogen's levels were 0.09 eV from measured ones on average in eight semiconductors."}, "notes": ["Charges from +1 to −1 were calculated, in a supercell of 48 atoms whose images lie 10.7 Å apart. There, at one mean-value k-point, away from Γ, VASP relaxed eleven defect structures with PBEsol, and then, with r²SCAN, the best at each charge that the defect held. A relaxation stops, often at its first step in the second functional, once it is predicted to gain under 4 meV more in the first or 8 meV in the second, and that gain is counted. One that runs out of steps may have up to 50 meV left. The size correction (after Kumagai and Oba) uses a static permittivity of 35.", "This method can miss carriers that trap themselves on low-spin Co in its oxides, so it may miss one on Ru here, and a shallow level may in truth be deep.", "Only its likeliest places were calculated, so a lower one may have been missed. Only the nearest neighbours are listed, so longer bonds may be left out.", "A shallow level's depth isn't the hybrid's own, since the model takes its mass and permittivity from the study in r²SCAN."], "caution": "Some of these results are doubtful; see the notes after them.", "values": {"host_band_gap_eV": 1.02, "stable_charges": [1, 0], "transition_levels": [{"charges": "+1/0", "above_valence_band_eV": 1.02, "below_conduction_band_eV": 0.0, "kind": "shallow donor"}]}, "structure": {"cell": {"a": 6.162}, "sites": [["Nb", "4a", 0, 0, 0], ["Ru", "4c", 0.25, 0.25, 0.25], ["Sb", "4b", 0.5, 0.5, 0.5]], "relaxed_in": "r²SCAN", "starting_structure": "a calculated one from the Materials Project"}, "ground_state": {"method": "r²SCAN", "program": "our DFT code", "energy_above_hull_meV_per_atom": 0, "magnetic_order": "none"}, "notes_on_the_results": {"notes": ["VASP then ran HSE06 on two of the defect's structures and on the perfect cell, with the atoms held. Those are the states that were stable in r²SCAN or might become so, and the hybrid hasn't tested any other charge. The valence-band top is the perfect cell's highest level, moved by r²SCAN's step from its k-point to the true top, and the gap of 1.0 eV is HSE06's by our DFT code. These values leave out spin–orbit coupling, which narrows the ground state's gap by 0.02 eV.", "As the Fermi level rises through the gap, the defect's charge goes from +1 to 0. (+1/0) is shallow: no deeper state of its electron was found, and a hydrogen-like model with a calculated band mass of 0.31 free-electron masses binds it by under 0.01 eV. No negative state was found to be stable in the gap.", "Counting from the valence-band top, the study from r²SCAN's energies, in the same gap, has (+1/0) shallow, under 0.01 eV from the conduction-band bottom by a hydrogen-like model.", "At a charge of +1, it has 1 Ru at 1.65 Å.", "In HSE06 some of the charge is in a band at a charge of 0, so that state is left out.", "These further numbers aren't settled. A state at a charge of 0 isn't counted, since some of the charge is in a band. If it is counted, then by HSE06's own states, at +1 and 0, (+1/0) lies 0.24 eV inside the conduction band. The energy of so spread an electron depends on the cell. At its one k-point, the perfect crystal's lowest empty level lies 0.47 eV above the conduction-band bottom, and the electron gains up to 0.14 eV by exchange with itself.", "The remaining notes are on the crystal's structure and ground state.", "Without spin–orbit coupling, a narrow gap in r²SCAN of a compound of Sb, Te, Hg or Tl can be too wide as well as too narrow."]}, "run_times": {"this_property": ["Our DFT code, r²SCAN single point (3 atoms, 6×6×6 k-mesh): 6 s on 4 vCPUs (AMD EPYC).", "Our DFT code, HSE06 single point with band energies (3 atoms, 6×6×6 k-mesh, bands at 3 k-points): 20 s on 16 vCPUs (AMD EPYC).", "Our DFT code, r²SCAN single point with band energies (3 atoms, 7×7×7 k-mesh, bands at 4 k-points): 5 s on 4 vCPUs (AMD EPYC).", "Our DFT code, r²SCAN DFPT Γ-point phonons, permittivity and Born charges with their ground state (3 atoms, 6×6×6 k-mesh, further k-points of its own for the field's response): 14 s on 4 vCPUs (AMD EPYC).", "pydefect, finite-size charge corrections, 12 runs: 2 to 3 s each on 4 vCPUs, summing to 26 s.", "Its runs, timed or not, include those on the perfect crystal, and the semilocal search for the defect's structures."]}}